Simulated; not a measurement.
{"formula": "ScZrPTe", "space_group": "R3m", "property": "Bader charges", "method": {"name": "r²SCAN, with Bader's analysis of the density", "program": "our DFT code", "known_error": "In our tests on over 100 crystals, our DFT code's and VASP's mean charges of an element differed by 0.01 e in the median, and by about 0.3 e at most, in perchlorates, where our DFT code's match a calculation with all the electrons."}, "notes": ["A Bader charge is not an oxidation state: in a salt it's usually smaller, and in an alloy it also counts how the atoms share the space.", "Our own script averages the atoms' charges, and gives any maximum of the density on a bond between two like atoms of a non-metal or metalloid to those atoms.", "Electrons between the atoms, as in an electride, count as an atom's unless the density has a maximum there.", "The values leave out spin–orbit coupling."], "caution": "The crystal's structure or ground state is in some doubt; see the notes after the results.", "values": {"mean_charges_e": {"Sc": 1.55, "Zr": 1.65, "P": -1.99, "Te": -1.21}, "mean_basin_volumes_Å3": {"Sc": 12.0, "Zr": 14.7, "P": 26.1, "Te": 34.0}}, "structure": {"cell": {"a": 3.838, "c": 20.426}, "sites": [["Sc", "3a", 0, 0, 0], ["Zr", "3a", 0, 0, 0.2001], ["P", "3a", 0, 0, 0.5992], ["Te", "3a", 0, 0, 0.7682]], "relaxed_in": "r²SCAN", "starting_structure": "a calculated one from the Alexandria database"}, "ground_state": {"method": "r²SCAN", "program": "our DFT code", "energy_above_hull_meV_per_atom": 68, "magnetic_order": "none"}, "notes_on_the_results": {"notes": ["The remaining notes are on the crystal's structure and ground state.", "The ground state's bands, in r²SCAN, touch or overlap only slightly, and that functional can close a real gap."]}, "run_times": {"this_property": ["Our DFT code, r²SCAN single point with Bader charges (4 atoms, 2,916 k-points): 33 s on 4 vCPUs (AMD EPYC)."]}}